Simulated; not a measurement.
{"formula": "Ta3Mo2Pd", "space_group": "P4/mmm", "property": "optical response and colour of a metal", "method": {"name": "r²SCAN", "program": "dft", "known_error": "In our tests on 21 metals, its reflectance near 633 nm missed the measured one by 4 percentage points in the median, but by 19 to 28 in copper, TiN and AuAl₂, and in an earlier test by 38 in VN."}, "notes": ["The spectrum is that of independent particles, without local fields or spin–orbit coupling. The free electrons' damping isn't calculated, but taken as 0.1 eV. The transitions between bands are smeared by 0.1 eV, and their lifetimes, which would smooth peaks and dips, are left out.", "A reflectance is a flat surface's at normal incidence, and the colour is that of its mirror reflection in daylight. They and ε are means over polarisations. The film is free-standing and has that mean ε, and the sunlight is AM1.5G. The sphere is far smaller than the wavelength, and a value for a range is a mean over photon energy.", "The lowest plasmon is taken as the first energy at which ε₁ rises through zero with an ε₂ under 2, or under 5 if that zero is sharp. The strongest peak of energy loss can lie far higher. Over 8 eV ε₁ often grazes zero, so the plasmon can be many eV wide, and another zero could have counted. Its energy hasn't been tested against measurement."], "structure": {"cell": {"a": 3.247, "c": 9.483}, "sites": [["Ta", "1a", 0, 0, 0], ["Ta", "2g", 0, 0, 0.3258], ["Mo", "2h", 0.5, 0.5, 0.1714], ["Pd", "1d", 0.5, 0.5, 0.5]], "relaxed_in": "r²SCAN", "starting_structure": "a calculated one from the Alexandria database"}, "values": {"unscreened_plasma_energy_of_free_electrons_eV": 4.6, "least_unscreened_plasma_energy_over_polarisations_eV": 4.46, "polarisation_of_plasmon_and_onset": "none, as they are those of the mean ε", "lowest_plasmon_eV": 14.83, "interband_onset_eV": null, "reflectance_percent": {"450 nm": 56, "550 nm": 62, "633 nm": 62, "650 nm": 61}, "permittivity_at_633_nm": {"ε1": 4.1, "ε2": 38}, "interband_ε2": {"0.5 eV": 79, "0.75 eV": 40, "1 eV": 36, "1.25 eV": 36, "1.5 eV": 36, "2 eV": 37, "3 eV": 18, "5 eV": 15}, "colour_CIELAB": {"L*": 83, "a*": -1, "b*": 5, "C*": 5}, "sunlight_absorbed_by_an_opaque_piece_percent": 39, "daylight_through_a_10_nm_film_percent": 13, "width_of_hyperbolic_range_eV": 0.0, "absorption_of_a_small_sphere_in_water_um2_per_um3": {"400 to 700 nm": 11, "700 to 1350 nm": 3.6}, "mean_interband_ε2_from_800_to_2500_nm": 41}, "ground_state": {"method": "r²SCAN", "program": "dft", "energy_above_hull_meV_per_atom": 57, "magnetic_order": "none"}, "notes_on_the_results": {"notes": ["The free electrons' plasma energy is 4.60 eV (4.5 across c and 4.9 along c). The mean ε₁ first rises through zero at 0.91 eV, but with an ε₂ of 39 that is too damped to count as a plasmon. The lowest zero that is sharp, or has little loss, is the plasmon at 14.83 eV.", "The mean ε₂ of the transitions between bands is already over 1 at 0.3 eV, the lowest energy that is looked at, so no onset is given. A clear window, in which it stays under 1 just above the plasmon, is looked for only where the plasmon lies under 5 eV.", "At 633 nm, by axis, ε is 7.9 + 39i across c and −3.3 + 38i along c. Depending on the polarisation, it reflects 61% across c and 65% along c, a contrast of 4 points.", "The absorption of a small sphere of it in water has no strong, clear peak between 0.5 and 5 eV, but rises to 36 μm² per μm³ by 5 eV. The sphere's plasmon needs ε₁ near −3.5 and a small ε₂.", "From 2.77 eV to 3.12 eV, ε₁ is negative for one polarisation and positive for another, and that is the widest of several such stretches. But to count as hyperbolic it has to be larger in size than ε₂ in both, and no such range is 0.05 eV wide. Within that stretch it comes nearest at 2.93 eV, where ε is −2.4 + 18i across c and 2.4 + 18i along c."]}, "run_times": {"this_property": ["r²SCAN single point with independent-particle optics (6 atoms, 588 k-points, 147-point k-mesh for the optics, 105 bands, k·p interpolation between the k-points): 66 s on 4 vCPUs (AMD EPYC)."]}}